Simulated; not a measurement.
{"formula": "CdFe2I2Br6", "space_group": "P-3", "property": "magnetic ordering temperature, exchange couplings and magnons", "method": {"name": "r²SCAN+U+rVV10 (U = 2.5 eV on Fe) fit to collinear orders' energies, with a classical Monte Carlo", "program": "The DFT code and UppASD 6.0.2", "known_error": "On oxides and fluorides with a U it was mostly too low, and came within a quarter of the measured ordering temperature for 7 of 9 in our first test but only 1 of 11 in a second, where it gave 0.1 to 2 times the measured one, and it was far too high for a ferromagnetic iodide."}, "notes": ["These values belong to the calculated collinear order, which may well not be the real one, and another order would have others.", "The couplings are from the energies of collinear orders, with the relaxed crystal held. 12 runs were made, in cells of up to 22 atoms. The k-meshes have 12 to 24 points.", "The Curie–Weiss temperature is much rougher than an ordering temperature, and can have the wrong sign where couplings compete.", "A coupling's neighbours are the number of such pairs that an atom of its first site has, on average.", "With the same couplings, quantum spins S would have mean-field and Curie–Weiss temperatures (S + 1)/S times as large as these classical ones.", "With a U the couplings and magnons may still be too strong. Classical spins order too low, which can hide that in the temperature.", "The values leave out spin–orbit coupling.", "The remaining notes are on the crystal's structure and ground state.", "In our tests on five chlorides and bromides, the gap in r²SCAN with a U was up to 1.5 eV too narrow.", "r²SCAN+U+rVV10 can choose the wrong magnetic order, or give one to a crystal that really has none."], "caution": "Some of these results are doubtful; see the notes after them.", "structure": {"cell": {"a": 6.735, "c": 9.867}, "sites": [["Cd", "1a", 0, 0, 0], ["Fe", "2d", "1/3", "2/3", 0.2372], ["I", "2d", "1/3", "2/3", 0.4885], ["Br", "6g", -0.0093, 0.3311, 0.1636]], "relaxed_in": "r²SCAN+U+rVV10 (U = 2.5 eV on Fe)", "starting_structure": "a calculated one from the Alexandria database"}, "values": {"neel_temperature_K": null, "mean_field_temperature_K": null, "curie_weiss_temperature_K": -83, "model_keeps_the_order": null, "magnon_bandwidth_meV": null, "mean_spins_with_what_they_induce_μB": {"Fe": 5.0}, "chief_couplings": [{"pair": "Fe–Fe", "distance_Å": 6.09, "neighbours": 3, "spins": "opposed", "J_meV": -0.67}, {"pair": "Fe–Fe", "distance_Å": 6.48, "neighbours": 3, "spins": "opposed", "J_meV": -4.46}, {"pair": "Fe–Fe", "distance_Å": 6.73, "neighbours": 6, "spins": "parallel", "J_meV": -1.01}]}, "ground_state": {"method": "r²SCAN+U+rVV10", "program": "dft", "energy_above_hull_meV_per_atom": 150, "magnetic_order": "antiferromagnetic"}, "notes_on_the_results": {"notes": ["They are fitted to E = −Σ J e·e over pairs of unit vectors, so a positive J favours parallel spins. There are 5 couplings, out to 9.3 Å, which take in those of longer bonds. Of the couplings, 2 are too small to tell from none, and taken as none. The fit misses the energies by 0.27 meV per spin, where those energies span 16 meV per spin. So large a misfit could hide weak couplings that matter, so the results are rough.", "All of one atom's couplings add up to: Fe +9.34 meV. In such a sum each counts as positive where it favours this order. In the model, parallel spins lie 15 meV per spin above this order, with the structure held.", "Cooled in UppASD, the model ends in a spiral or canted state, 0.10 meV per spin below this order. That gain is 2.1% of the cooled state's energy. In that state the Fe–Fe pairs at 6.48 Å that are opposed in this order have a mean cosine of −0.83, and the Fe–Fe pairs at 6.73 Å that are parallel in this order have a mean cosine of +0.54. The gain is under twice what the fit misses its own energies by, so it doesn't show which state is really lower.", "In a classical Monte Carlo (UppASD) the cooled state orders at 9.3 K, against 37 K in mean field. Since that state isn't the collinear order that was calculated, neither of its temperatures is given as a value. In one direction the order has next to no stiffness, so the Monte Carlo's figure depends much on the shape of the sample that was simulated, and isn't given as a value."]}, "run_times": {"this_property": ["r²SCAN+U+rVV10 single point, 2 runs (11 atoms, 24 k-points, spin-polarised): 17 to 20 s each on 4 vCPUs (Intel Xeon).", "r²SCAN+U+rVV10 single point, 10 runs (22 atoms, 12 k-points, spin-polarised): 10 to 25 s each on 16 vCPUs (Intel Xeon), summing to 2.9 min.", "UppASD, classical Heisenberg Monte Carlo temperature scan with the model's ground state (2 spins and 12 couplings per cell, supercells of some thousands of spins): 30 s on 16 vCPUs (AMD EPYC).", "Together these used 57 vCPU-minutes."]}}